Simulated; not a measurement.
{"formula": "Zr(IO3)4", "space_group": "P4/n", "property": "Bader charges", "method": {"name": "r²SCAN+rVV10, with Bader's analysis of the density", "program": "our DFT code", "known_error": "In our tests on over 100 crystals, our DFT code's and VASP's mean charges of an element differed by 0.01 e in the median, and by about 0.3 e at most, in perchlorates, where our DFT code's match a calculation with all the electrons."}, "notes": ["Sites are numbered by element in the order of the structure's list, and are given only where an element's atoms differ by 0.05 e or more.", "A Bader charge is not an oxidation state: in a salt it's usually smaller, and in an alloy it also counts how the atoms share the space.", "Our own script averages the atoms' charges, and gives any maximum of the density on a bond between two like atoms of a non-metal or metalloid to those atoms.", "The values leave out spin–orbit coupling.", "The remaining notes are on the crystal's structure and ground state.", "The gap in r²SCAN+rVV10 is typically 20 to 30% too narrow, by our tests."], "values": {"mean_charges_e": {"Zr": 2.76, "I": 2.74, "O": -1.14}, "charges_of_unlike_sites_e": {"O1": -1.09, "O2": -1.15, "O3": -1.19}, "mean_basin_volumes_Å3": {"Zr": 9.7, "I": 16.2, "O": 14.6}}, "structure": {"origin_choice": 2, "cell": {"a": 8.375, "c": 7.362}, "sites": [["Zr", "2c", 0.25, 0.25, 0.0582], ["I", "8g", 0.0016, 0.0319, 0.7276], ["O", "8g", -0.0006, 0.6506, 0.4481], ["O", "8g", 0.0428, 0.1765, 0.2211], ["O", "8g", 0.045, 0.34, 0.9037]], "relaxed_in": "r²SCAN+rVV10", "starting_structure": "a measured one from the Crystallography Open Database"}, "ground_state": {"method": "r²SCAN+rVV10", "program": "our DFT code", "energy_above_hull_meV_per_atom": 0, "magnetic_order": "none"}, "notes_on_the_results": {"notes": ["The basins leave out 3% of the cell, where the density is under 0.001 electrons per bohr³."]}, "run_times": {"this_property": ["Our DFT code, r²SCAN+rVV10 single point with Bader charges (34 atoms, 96 k-points): 22 s on 16 vCPUs (AMD EPYC)."]}}